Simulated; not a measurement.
{"formula": "Pd2AuSi4", "space_group": "R-3m", "property": "electric field gradients and quadrupole couplings", "method": {"name": "r²SCAN", "program": "our DFT code", "known_error": "These runs use's own PAW data, which differ from the ground state's."}, "notes": ["The gradients are for atoms at rest. Vzz is the tensor's principal value of largest size. A coupling is the size of eQVzz/h, for the isotope's tabulated quadrupole moment Q (Stone, IAEA, INDC(NDS)-0833, 2021). A site's number counts its element's sites in the structure's order.", "Spin–orbit coupling is left out, which can move the gradients at and beside Au. In our tests it moved some heavy elements' by next to nothing, and Bi's in Bi₂Se₃ by over half."], "caution": "Some of these results are doubtful; see the notes after them.", "structure": {"cell": {"a": 3.879, "c": 26.36}, "sites": [["Pd", "6c", 0, 0, 0.1024], ["Au", "3a", 0, 0, 0], ["Si", "6c", 0, 0, 0.1944], ["Si", "6c", 0, 0, 0.3871]], "relaxed_in": "r²SCAN", "starting_structure": "a guess, made by putting other elements into a known structure and scaling its cell"}, "values": {"sites": {"Pd": {"Vzz_1e21_V_per_m2": 0.75, "asymmetry": 0.0, "isotope": "105Pd", "quadrupole_coupling_size_MHz": 11.9, "highest_NQR_line_MHz": 3.57}, "Au": {"Vzz_1e21_V_per_m2": -14.9, "asymmetry": 0.0, "Vzz_axis": "along c (towards a neighbouring Pd)", "isotope": "197Au", "quadrupole_coupling_size_MHz": 197, "highest_NQR_line_MHz": 98.4}, "Si1": {"Vzz_1e21_V_per_m2": -0.04, "asymmetry": 0.0}, "Si2": {"Vzz_1e21_V_per_m2": 1.71, "asymmetry": 0.0}}}, "ground_state": {"method": "r²SCAN", "program": "our DFT code", "energy_above_hull_meV_per_atom": 152, "magnetic_order": "none"}, "notes_on_the_results": {"notes": ["By Löwdin's projections in our DFT code, Au's d orbitals hold 9.51 electrons, and dxy + dx²−y² − (dxz + dyz)/2 − dz² is 0.00, with z along the axis of Vzz. These counts move charge from anions to cations, so they compare only between sites with like neighbours, and to about 0.03 electron. A positive imbalance makes Vzz more positive, but uneven p orbitals, which aren't counted, often outweigh it.", "The gradient at Pd is what is left of large parts that cancel. In our repeats of gradients over 0.3 × 10²¹ V/m² that passed our other checks, our DFT code's and VASP's sizes differed by over a quarter at 3 of 36 sites of Pd.", "The gradient at Au is less sure than the known error says. Those of linear gold(I) were 11 to 38% too small, and those of square-planar gold(III) up to 1.9 mm/s off, most of all where the measured one is near zero.", "At Pd, Si1 and Si2, a coarser mesh of k-points may change the gradient by up to a quarter, or by 0.04 × 10²¹ V/m² where it is small."]}, "run_times": {"this_property": ["Our DFT code, r²SCAN single point with electric field gradients (7 atoms, 4,624 k-points): 83 s on 4 vCPUs (Intel Xeon).", "Our DFT code, r²SCAN single point with electric field gradients on a coarser k-mesh as a check (7 atoms, 2,000 k-points): 49 s on 4 vCPUs (Intel Xeon).", "Our DFT code, r²SCAN single point (7 atoms, 800 k-points): 14 s on 4 vCPUs (AMD EPYC).", "Together these used 9.7 vCPU-minutes."]}}